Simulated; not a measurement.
{"title": "Dissociative adsorption, on Ir(111), with a quarter layer of O in fcc hollows (2×2): RuCp₂ dissociates at a C–H bond of a ring", "sort": "dissociative adsorption", "process": "Steps of this sort occur in chemical vapour and atomic layer deposition. These molecules and this surface are one of many combinations that were calculated for comparison, and need not be a working process.", "equation": "RuCp₂ → C₁₀H₉Ru* + H*", "notation": "A star marks what is bound to the surface. Cp is cyclopentadienyl.", "surface": "Ir(111), with a quarter layer of O in fcc hollows (2×2)", "molecules": ["RuCp₂, bis(cyclopentadienyl)ruthenium"], "series": [{"series": "on several surfaces: RuCp₂ dissociates at a C–H bond of a ring", "what_changes": "the surface", "here": "Ir(111), with a quarter layer of O in fcc hollows (2×2)"}], "method": {"slab": "The slab was cut from the bulk crystal, with 4 atomic layers. The lowest 2 are held at the bulk's places. The cell has r²SCAN+rVV10's own lattice constants. For this record DFT relaxed all but the 32 held atoms of the slab's 68 (Ir₆₄O₄), in a periodic cell of 10.84 by 10.84 Å at 120° (1.02 nm²) that is 27.5 Å high.", "dft": "Plane-wave PAW DFT in our DFT code, with a cutoff of 570 eV (around which the plane waves fade out), a 3×3 mesh of k-points shifted from Γ by 0.5 and 0.5 of a step, Gaussian smearing of 0.2 eV and a dipole correction. Each gas is one molecule in a box, at the same cutoff. Structures were converged on r²SCAN+rVV10's own forces, to 0.03 eV/Å unless a doubt says otherwise, by our optimiser, in which a learned potential only chooses the next point. Each energy is then a single point with a search for lower electronic states, magnetic ones included. The values in rev-vdW-DF2 and RPBE are such single points on r²SCAN+rVV10's structures, and not those methods' own minima or saddles. RPBE has no dispersion term, so can put a state that dispersion binds, as it does a large adsorbed molecule, far too high.", "search": "Paths were searched with the potential PET-MAD (PET-MAD-S 1.6, learned from r²SCAN without spin), with D3(BJ) added. From 8 choices of reacting atoms it relaxed 224 poses with the bonds half made, tried to climb from 32 of them to saddles, and drove the bonds from 20 other starts, and found 52 paths, repeats included. The choices were of these sorts: with the molecule's H brought to an O atom bonded to three Ir, and its C to an Ir atom bonded to nine Ir; with the molecule's H brought to an O atom bonded to three Ir, and its C to an Ir atom bonded to nine Ir and one O; over one Ir atom; with the molecule's H brought to an Ir atom bonded to nine Ir and one O, and its C to an Ir atom bonded to nine Ir; with the molecule's H brought to an Ir atom bonded to nine Ir, and its C to an Ir atom bonded to nine Ir and one O; with the molecule's H brought to an Ir atom bonded to nine Ir and one O, and its C to an Ir atom bonded to nine Ir and one O. A second learned potential made 185 further searches for saddles and relaxed 200 poses of the adsorbed gas. The path that is given began as the second potential's proposal. 8 of the lowest paths were then tried in DFT. The record gives one that runs downhill from the gas if there is one, and otherwise the lowest, preferring those without side reactions. Each saddle has a negative curvature in DFT, and was followed down on both sides. A lower path, or another reaction altogether, may exist. Any barrier between the gas and the path's start wasn't searched for in DFT.", "zero_point_terms": "They are harmonic, from the vibrations of 12 atoms at and around the reacting bonds, with all the others held. Each is for r²SCAN+rVV10's own states, and needn't suit a method whose value is between others. None is given for a value whose free molecule isn't wholly among those atoms.", "warnings": "The optimiser's points go through the program's interface for dynamics, which can warn of a trajectory's energy whenever the search jumps to an unrelated structure. A real change of electronic state at a given structure shows against its single point, and is then listed as a doubt."}, "known_errors": ["This sort of step missed our check against measurements. Against 10 barriers from the gas to the dissociation of H₂, CH₄ and NH₃ on elemental metals, derived from experiments, r²SCAN+rVV10 was off by 0.34 eV on average (55% of their mean size), and too low in 9. Of 24 differences over 0.3 eV between those cases, r²SCAN+rVV10 had the right sign in 24, and was off by 0.26 eV (35%) on average. Most of the references are for a rigid face, where ours relaxes. That of H₂ on Ru is on the way in from the gas, where ours is a later saddle. No precursor was checked.", "In 97 random steps of this kind, searched with one potential, a second search with twice the tries found a path more than 0.1 eV lower, or one with no barrier, in 16, where barriers averaged 0.9 eV. Three slower ones hadn't ended, and neither search can find a mechanism that wasn't among its routes.", "On our structures, mostly of non-metals, VASP's single points repeated 133 of r²SCAN+rVV10's barriers to 0.008 eV on average (1% of their mean size), and 159 reaction energies to 0.012 eV (1%). A finer k-mesh moved such values by under 0.01 eV on average (under 1%), and by 0.17 eV at most.", "This covered face wasn't tested.", "Energies are electronic ones, extrapolated to no smearing, with no zero-point, thermal or entropy terms and no spin–orbit coupling. They hold for this slab and coverage, and the slab's size wasn't varied for this case."], "doubts": ["Some of these results are doubtful; see the notes after them."], "reacting_bonds": {"site_and_mechanism": "with the molecule's H brought to an O atom bonded to three Ir, and its C to an Ir atom bonded to nine Ir and one O (as the search began, since a pair that it drew together doesn't meet on the path)", "bonds_to_break": ["H75–C70"], "pairs_that_the_search_drew_together": ["H75–O65", "C70–Ir50"]}, "outcome": "One saddle was found on the path.", "values": [{"quantity": "barrier, for a later part of the step", "definition": "The energy of the saddle less that of the path's start.", "eV": {"r²SCAN+rVV10": 0.02, "rev-vdW-DF2": 0.01, "RPBE": 0.06}, "agreement": "The slab's 2 methods with dispersion span 0.01 eV.", "zero_point_term_to_add_eV": {"r²SCAN+rVV10": -0.05}}, {"quantity": "saddle's energy from the gas, for a later part of the step", "definition": "The energy of the saddle less that of the reactants apart. It's negative where the saddle lies below the gas's level.", "eV": {"r²SCAN+rVV10": -1.26, "rev-vdW-DF2": -0.98, "RPBE": 0.63}, "agreement": "The slab's 2 methods with dispersion agree on the sign, and span 0.28 eV, or 22% of r²SCAN+rVV10's value. RPBE, without dispersion, has the opposite sign to r²SCAN+rVV10."}, {"quantity": "reverse barrier, for a part of the step", "definition": "The energy of the saddle less that of the path's end.", "eV": {"r²SCAN+rVV10": 0.05, "rev-vdW-DF2": 0.05, "RPBE": -0.04}, "agreement": "The slab's 2 methods with dispersion span 0.00 eV. RPBE, without dispersion, has the opposite sign to r²SCAN+rVV10.", "zero_point_term_to_add_eV": {"r²SCAN+rVV10": -0.02}}, {"quantity": "largest rise", "definition": "Each method's own largest rise from one state to a later one, between the reactants and the products, among the states that it calculated. In r²SCAN+rVV10 it's from the path's start to the saddle.", "eV": {"r²SCAN+rVV10": 0.02, "rev-vdW-DF2": 0.01, "RPBE": 0.68}, "agreement": "The slab's 2 methods with dispersion span 0.01 eV.", "zero_point_term_to_add_eV": {"r²SCAN+rVV10": -0.05}}, {"quantity": "reaction energy", "definition": "The energy of the path's end less that of the reactants apart. It's negative where the step releases energy. The product is the minimum in which this path ends, and may not be the lowest.", "eV": {"r²SCAN+rVV10": -1.31, "rev-vdW-DF2": -1.03, "RPBE": 0.68}, "agreement": "The slab's 2 methods with dispersion agree on the sign, and span 0.28 eV, or 21% of r²SCAN+rVV10's value. RPBE, without dispersion, has the opposite sign to r²SCAN+rVV10."}, {"quantity": "reaction energy to the lowest product found", "definition": "The same equation's energy, to the lowest product of a separate search over sites and conformers, which a learned potential proposed and DFT relaxed. No path to that product was calculated. This case's series take this value. Its route or site, before it relaxed: with the molecule's H brought to an O atom bonded to three Ir, and its C to an Ir atom bonded to nine Ir. In it O65 is bonded to H75, Ir52 and Ir49; C70 is bonded to C71, C74, Ir54 and Ru69; H75 is bonded to O65.", "eV": {"r²SCAN+rVV10": -1.4, "rev-vdW-DF2": -1.13, "RPBE": 0.53}, "agreement": "The slab's 2 methods with dispersion agree on the sign, and span 0.27 eV, or 19% of r²SCAN+rVV10's value. RPBE, without dispersion, has the opposite sign to r²SCAN+rVV10."}], "notes": ["No rate is given, since the barrier or the vibrations that were calculated don't support one."], "states": {"about": "All of these are r²SCAN+rVV10's, unless a key names another method. An atom's number is its place in the cell, and a bonded neighbour is any atom within about 1.3 times the sum of the covalent radii, which at a saddle can be a mere contact. Energies count from the surface before the step, with any arriving gas far away. An imaginary wavenumber is from DFT's curvature along a direction that the optimiser's model gave, so its size is a lower limit. Stiff vibrations are the harmonic ones above 1300 cm⁻¹, of the atoms around the reacting bonds alone. Where a molecule has no bound empty level, its LUMO is a state of its box. A d band's centre is taken from 10 eV below the Fermi level to 5 eV above. The dipole is the whole cell's, and is positive where its positive end is on top.", "in_order": [{"state": "the surface before the step", "is": "a minimum", "bonded_neighbours_Å": {"Ir50": "O66 2.02, 9 Ir at 2.58 to 2.84", "O65": "Ir52 2.02, Ir53 2.02, Ir49 2.03"}, "bader_charges_e": {"Ir50": 0.23, "O65": -0.84}, "work_function_eV": 5.76, "d_band_centres_from_the_fermi_level_eV": {"Ir50": -2.59}, "dipole_e_Å": -0.08}, {"state": "the arriving gas", "is": "a molecule of RuC₁₀H₁₀", "lengths_Å": {"H75–C70": 1.08}, "stiff_vibrations_per_cm": [1384, 1389, 3216, 3227, 3237], "bonded_neighbours_Å": {"C70": "H75 1.08, C71 1.43, C74 1.43, Ru69 2.18", "H75": "C70 1.08"}, "bader_charges_e": {"C70": -0.11, "H75": 0.04}, "homo_lumo_gap_eV": {"r²SCAN+rVV10": 4.29}}, {"state": "the path's start", "is": "a minimum", "energy_eV": -1.27, "lengths_Å": {"H75–C70": 1.3, "H75–O65": 2.89, "C70–Ir50": 3.4}, "stiff_vibrations_per_cm": [1340, 1683, 3224, 3226], "bonded_neighbours_Å": {"Ir50": "O66 2.04, 9 Ir at 2.60 to 2.84", "O65": "Ir52 2.03, Ir53 2.04, Ir49 2.05", "C70": "H75 1.30, C71 1.47, C74 1.47, Ir54 2.10, Ru69 2.19", "H75": "C70 1.30, Ru69 1.79"}, "bader_charges_e": {"Ir50": 0.22, "O65": -0.87, "C70": -0.19, "H75": 0.07, "sum over the atoms from the gas": 0.38}, "work_function_eV": 3.65, "dipole_e_Å": 1.11, "other_bonds_since_the_reactants": "Ir54–C70 and Ru69–H75 formed"}, {"state": "the saddle", "is": "a saddle", "energy_eV": -1.26, "lengths_Å": {"H75–C70": 1.51, "H75–O65": 2.89, "C70–Ir50": 3.39}, "imaginary_wavenumber_per_cm": 361, "stiff_vibrations_per_cm": [1349, 1647, 3226, 3227], "bonded_neighbours_Å": {"Ir50": "O66 2.04, 9 Ir at 2.60 to 2.84", "O65": "Ir52 2.02, Ir53 2.04, Ir49 2.05", "C70": "C71 1.46, C74 1.46, Ir54 2.06, Ru69 2.22", "H75": "Ru69 1.67"}, "bader_charges_e": {"Ir50": 0.22, "O65": -0.87, "C70": -0.17, "H75": 0.04, "sum over the atoms from the gas": 0.39}, "work_function_eV": 3.56, "dipole_e_Å": 1.16, "other_bonds_since_the_reactants": "Ir54–C70 and Ru69–H75 formed"}, {"state": "the path's end", "is": "a minimum", "energy_eV": -1.31, "lengths_Å": {"H75–C70": 2.09, "H75–O65": 2.58, "C70–Ir50": 3.39}, "stiff_vibrations_per_cm": [1366, 1520, 3227, 3240], "bonded_neighbours_Å": {"Ir50": "O66 2.04, 9 Ir at 2.61 to 2.83", "O65": "Ir52 2.01, Ir49 2.04, Ir53 2.04", "C70": "C71 1.44, C74 1.45, Ir54 2.02, Ru69 2.31", "H75": "Ru69 1.64"}, "bader_charges_e": {"Ir50": 0.22, "O65": -0.87, "C70": -0.14, "H75": -0.01, "sum over the atoms from the gas": 0.37}, "work_function_eV": 3.51, "dipole_e_Å": 1.19, "other_bonds_since_the_reactants": "Ir54–C70 and Ru69–H75 formed"}]}, "structures": {"about": "Positions in Å of the reacting groups and the atoms that hold them, with the vacuum along +z. The slab is periodic in its plane, so two bonded atoms may be printed a cell apart. The minima and saddles are r²SCAN+rVV10's.", "the path's start": "Ir49 -0.06 6.28 12.61; Ir50 -1.37 8.54 12.63; Ir52 1.36 3.84 12.64; Ir53 2.77 6.28 12.63; Ir54 1.35 8.61 12.71; O65 1.36 5.47 13.85; Ru69 2.41 8.00 16.53; C70 1.24 8.67 14.80; C71 1.59 9.81 15.66; C72 0.99 9.64 16.93; C73 0.28 8.41 16.93; C74 0.43 7.80 15.67; H75 2.37 8.02 14.74; H76 2.21 10.64 15.36; H77 1.07 10.33 17.76; H78 -0.27 7.99 17.76; H79 0.02 6.85 15.37; C80 4.56 7.61 16.35; C81 3.85 6.36 16.34; C82 3.18 6.22 17.58; C83 3.46 7.38 18.36; C84 4.32 8.23 17.61; H85 5.15 8.01 15.54; H86 3.82 5.66 15.51; H87 2.55 5.39 17.87; H88 3.07 7.59 19.35; H89 4.70 9.19 17.92", "the saddle": "Ir49 -0.06 6.28 12.61; Ir50 -1.37 8.54 12.63; Ir52 1.36 3.84 12.64; Ir53 2.77 6.28 12.63; Ir54 1.35 8.61 12.73; O65 1.36 5.46 13.85; Ru69 2.48 7.96 16.48; C70 1.24 8.68 14.78; C71 1.63 9.79 15.65; C72 1.09 9.59 16.95; C73 0.37 8.35 16.95; C74 0.47 7.78 15.66; H75 2.55 7.91 14.81; H76 2.24 10.62 15.35; H77 1.21 10.26 17.79; H78 -0.14 7.91 17.79; H79 0.05 6.84 15.35; C80 4.63 7.56 16.30; C81 3.92 6.31 16.28; C82 3.25 6.17 17.52; C83 3.54 7.32 18.31; C84 4.40 8.18 17.56; H85 5.22 7.96 15.49; H86 3.89 5.62 15.45; H87 2.62 5.34 17.81; H88 3.15 7.53 19.30; H89 4.78 9.14 17.87", "the path's end": "Ir49 -0.06 6.28 12.61; Ir50 -1.36 8.54 12.63; Ir52 1.36 3.83 12.63; Ir53 2.78 6.30 12.66; Ir54 1.35 8.61 12.75; O65 1.34 5.44 13.83; Ru69 2.64 7.69 16.36; C70 1.26 8.64 14.77; C71 1.83 9.62 15.65; C72 1.41 9.36 16.98; C73 0.62 8.17 16.97; C74 0.56 7.70 15.64; H75 2.87 7.30 14.78; H76 2.45 10.45 15.35; H77 1.66 9.96 17.85; H78 0.15 7.70 17.83; H79 0.05 6.82 15.31; C80 4.82 7.32 16.28; C81 4.13 6.06 16.15; C82 3.38 5.83 17.33; C83 3.59 6.94 18.19; C84 4.49 7.85 17.55; H85 5.46 7.76 15.53; H86 4.18 5.41 15.29; H87 2.75 4.97 17.52; H88 3.13 7.08 19.16; H89 4.83 8.80 17.95"}, "notes_on_the_results": {"doubts": ["At the path's start C70–H75 parted already. No saddle was located for that, and one may lie higher."]}, "run_times": ["search for the step's paths with the learned potential PET-MAD and D3(BJ) (89 atoms): 1,942 s on 16 vCPUs (Intel Xeon).", "first guesses at the step's saddles with the learned potential PET-MAD and D3(BJ) (89 atoms): 225 s on 16 vCPUs (Intel Xeon).", "searches for saddles and their ends with a learned potential, and not DFT, 3 runs (89 atoms): 33 to 241 s each on one shared H100.", "turning groups about their bonds, with no energies: 3 s on 4 vCPUs (AMD EPYC).", "relaxations with a learned potential, and not DFT, 2 runs (89 atoms): 23 to 39 s each on one shared H100.", "checks of the proposed structures with the learned potential PET-MAD and D3(BJ), 2 runs (89 atoms): 25 to 127 s each on 8 vCPUs (AMD EPYC).", "r²SCAN+rVV10 relaxation in our DFT code, with the learned potential PET-MAD choosing the steps, 9 runs (68 to 89 atoms): 105 to 680 s each on 16 vCPUs (AMD EPYC, Intel Xeon).", "r²SCAN+rVV10 single point in our DFT code, with a search for lower electronic states, 12 runs (68 to 89 atoms): 637 to 2,100 s each on 16 vCPUs (AMD EPYC, Intel Xeon).", "r²SCAN+rVV10 relaxation of a molecule in our DFT code, with the learned potential PET-MAD choosing the steps (21 atoms): 27 s on 8 vCPUs (AMD EPYC).", "r²SCAN+rVV10 single point of a molecule in our DFT code, with a search for lower electronic states (21 atoms): 43 s on 8 vCPUs (AMD EPYC).", "r²SCAN+rVV10 search for saddles and their ends in our DFT code, with the learned potential PET-MAD choosing the steps (89 atoms): 8,463 s on 16 vCPUs (Intel Xeon).", "search for the lowest product with the learned potential PET-MAD and D3(BJ) (89 atoms): 362 s on 16 vCPUs (AMD EPYC).", "rev-vdW-DF2 single point in our DFT code, with a search for lower electronic states, 2 runs (68 to 89 atoms): 327 to 634 s each on 16 vCPUs (AMD EPYC).", "RPBE single point in our DFT code, with a search for lower electronic states, 2 runs (68 to 89 atoms): 289 to 535 s each on 16 vCPUs (AMD EPYC, Intel Xeon).", "rev-vdW-DF2 single point of a molecule in our DFT code, with a search for lower electronic states (21 atoms): 36 s on 8 vCPUs (AMD EPYC).", "RPBE single point of a molecule in our DFT code, with a search for lower electronic states (21 atoms): 23 s on 8 vCPUs (AMD EPYC).", "rev-vdW-DF2 single points on 3 structures in our DFT code, with a search for lower electronic states (89 atoms): 1,711 s on 16 vCPUs (AMD EPYC).", "RPBE single points on 3 structures in our DFT code, with a search for lower electronic states (89 atoms): 2,402 s on 16 vCPUs (Intel Xeon).", "r²SCAN+rVV10 force constants by finite differences in our DFT code, 4 runs (68 to 89 atoms): 1,299 to 4,733 s each on 16 vCPUs (AMD EPYC, Intel Xeon).", "r²SCAN+rVV10 force constants by finite differences in our DFT code (21 atoms): 226 s on 8 vCPUs (AMD EPYC)."]}